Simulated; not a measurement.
{"material": "amorphous SiO₂/largely crystalline HfO₂ with an oxide layer of 50% Sm and 50% V", "family": "dipole layers between amorphous silica and largely crystalline hafnia", "design": {"dopant": "Sm", "codopant": "V", "share": 50}, "added_cations_1e14_per_cm2": {"Sm": 3.63, "V": 3.63}, "method": "Learned potentials made this structure. NEP89 quenched the two films, and PET-MAD relaxed them, and then, with every mass set to 25 u, melted the middle of the stack at 5000 K, held it at 3200 K for 4.5 ps, cooled it to 1400 K in 9 ps and then to 100 K, and relaxed it. r²SCAN in our DFT code at 500 eV (PAW, Γ point, dipole correction) then relaxed it for up to 12 steps, towards 0.12 eV/Å. Atoms tagged 0 stayed where the potentials put them, and those tagged 2 moved as one body. The undoped stacks' and crystalline oxides' values were calculated beforehand in our DFT code, with the same PAW files. A threshold shift is the vacuum step of a blank, which is the same stack with a layer of HfO₂, less this stack's. The learned potential is poor for open 4f shells, so it melted Y in place of Sm, and only the DFT relaxation tells the two apart. There Sm is trivalent, with its 4f electrons held in the core, so their levels are left out of the gap.", "check_against_measurements": "This method missed its check: for six elements, differences between mean shifts were 0.32 V off, where 0.25 was allowed and predicting no change gives 0.44. That supports a large change's direction, and not its size. The other quantities are unchecked. No measured shift was compared for Sm. No measured shift was compared for V.", "limits": "There is no silicon channel, gate metal or fixed charge, and the layer was put at the interface by hand. The potentials have no explicit long-range electrostatics. PET-MAD's energies favour large dipoles more than r²SCAN's do, so it probably exaggerates differences between layers. The slab's free faces can set its gap. The melt's height is fixed by an assumed volume for each oxide, which the added thickness mostly repeats.", "note": "This is one small glass. Its step scatters from glass to glass by 0.6 to 1.2 V, depending on the layer, so only the mean of many is a prediction. A state's shares are as our DFT code divides it among the atoms, and another division would give other shares.", "caution": "Some of these results are doubtful; see the notes after them.", "zero_of_the_shifts": "The blank only adds HfO₂ to HfO₂, which should shift nothing, yet its vacuum step lies 0.26 ± 0.05 V from that of the stack with no layer, for an unknown cause. So the zero of these shifts is unsure by about that much, and those from the blank were mostly more negative than the measured ones. This layer's mean shift is negative from the blank and positive from the stack with no layer, so the calculation doesn't show which way it moves a threshold.", "threshold_shift_of_all_cells_V": {"mean": -0.241, "standard_error": 0.066, "cells": 127, "mean_from_the_stack_with_no_layer": 0.026}, "r2SCAN": {"vacuum_step_hafnia_less_silica_eV": -1.205, "slab_gap_eV": 2.545, "highest_filled_state_shares": {"Si": 0.0, "O": 0.95, "Hf": 0.05, "V": 0.0, "Sm": 0.0}, "lowest_empty_state_shares": {"Si": 0.01, "O": 0.28, "Hf": 0.04, "V": 0.67, "Sm": 0.0}, "threshold_shift_V": 0.584, "largest_force_left_eV_per_angstrom": 0.097, "dopants": {"Sm": {"effective_coordination_number": 5.19, "oxygen_bond_angstrom": 2.34, "share_of_its_oxygens_on_Si": 0.47, "share_of_its_oxygens_on_Hf": 0.59}, "V": {"effective_coordination_number": 3.92, "oxygen_bond_angstrom": 1.718, "share_of_its_oxygens_on_Si": 0.06, "share_of_its_oxygens_on_Hf": 0.88}}, "Si_O_Si_bridges": 41, "oxygens_on_one_Si": 14, "O_O_bonds": 0}, "structure_from_the_learned_potentials": {"cell_angstrom": [10.5, 10.5, 30.0], "elements": "Si O O Si Si O O O O Si O O O Si O Si O Si O O O O Si O Si Si Si Si O O Si O O O Si Si Si Si O O O O Si O O O Si O O O O O O O O Si O O O O O O O O O Si O Si O Si O Si O O O Hf O O Hf O Hf Hf Hf O O Hf Hf O Hf O O O Hf O Hf O O O O O Hf Hf O O Hf O Hf O O O O O O Hf Hf O O Hf O O O O O Hf O Hf O O O Hf O Hf O O O Hf Hf O O Hf O O O O V O Sm O O O Sm Sm O O O O O O V O O V Sm O O O O V", "tags": "011110101110101011011100011100110011010010000101001111111101111000100001212211212121211222211211112122212211112111122122121122222212211212112121111111111111111111111111", "positions_angstrom": [[6.169, 8.598, 8.606], [0.614, 10.2, 11.608], [9.648, 2.881, 10.256], [7.662, 6.651, 15.685], [9.76, 3.152, 11.894], [3.147, 6.063, 6.847], [0.849, 6.155, 11.545], [7.966, 6.501, 6.104], [5.377, 8.14, 9.962], [8.598, 5.554, 13.32], [6.608, 9.76, 14.898], [3.481, 0.656, 8.267], [4.971, 3.734, 11.009], [1.668, 5.991, 7.538], [8.041, 6.998, 12.863], [1.436, 3.488, 6.238], [0.803, 8.089, 13.234], [1.648, 9.116, 12.247], [7.749, 8.847, 8.798], [0.752, 3.508, 12.324], [5.022, 1.191, 10.298], [2.372, 8.197, 11.096], [9.06, 3.06, 6.584], [9.16, 4.525, 7.228], [2.323, 1.757, 8.455], [9.675, 9.919, 10.933], [4.514, 5.02, 11.866], [2.089, 6.667, 10.62], [2.502, 4.258, 5.225], [5.231, 5.897, 5.447], [8.624, 7.716, 9.54], [8.632, 4.322, 12.277], [0.892, 1.212, 8.976], [1.892, 6.64, 9.017], [6.171, 7.522, 11.244], [9.621, 1.486, 14.438], [6.396, 6.218, 6.591], [9.68, 9.071, 15.77], [6.425, 4.864, 7.528], [9.197, 1.808, 7.617], [5.596, 6.208, 11.964], [5.918, 7.503, 7.447], [6.14, 3.351, 6.951], [2.119, 2.193, 6.902], [5.834, 2.175, 8.021], [2.933, 2.679, 9.686], [3.899, 4.96, 5.875], [6.011, 8.681, 12.449], [10.445, 3.09, 5.644], [4.702, 3.563, 6.202], [2.139, 5.857, 13.982], [2.749, 9.898, 13.064], [0.692, 8.759, 16.118], [9.35, 1.863, 12.876], [3.294, 5.675, 11.022], [4.054, 2.384, 10.884], [3.512, 2.04, 12.368], [9.174, 0.437, 9.806], [7.493, 2.953, 6.069], [4.232, 4.64, 13.421], [7.548, 7.012, 10.51], [9.84, 8.42, 10.31], [9.467, 10.264, 14.616], [9.209, 6.753, 8.435], [0.376, 6.528, 6.617], [5.028, 0.92, 8.686], [8.496, 9.871, 12.021], [9.854, 1.72, 9.1], [5.696, 10.062, 8.185], [9.309, 6.097, 6.987], [1.32, 4.409, 7.598], [0.883, 6.45, 13.165], [7.356, 10.12, 22.957], [5.609, 8.657, 21.08], [2.103, 2.385, 24.723], [5.607, 3.756, 23.247], [8.61, 9.296, 16.941], [10.394, 9.221, 19.236], [3.858, 6.34, 24.35], [1.934, 8.83, 21.088], [2.106, 3.755, 23.25], [7.783, 8.878, 13.478], [9.106, 9.006, 23.25], [9.271, 3.99, 18.086], [5.609, 5.195, 24.774], [0.548, 3.56, 20.324], [0.284, 7.608, 20.597], [7.355, 7.594, 22.766], [0.358, 6.342, 24.35], [0.354, 7.594, 22.766], [9.106, 7.636, 24.723], [6.381, 6.088, 19.758], [3.896, 8.572, 20.078], [5.608, 10.445, 24.773], [2.579, 8.66, 16.858], [8.484, 2.178, 15.372], [6.97, 0.636, 17.707], [9.085, 3.436, 21.108], [2.104, 7.635, 24.725], [0.812, 1.659, 19.644], [2.106, 9.006, 23.251], [7.358, 6.341, 24.349], [3.851, 7.594, 22.767], [4.706, 0.466, 16.221], [0.357, 1.092, 24.348], [0.356, 10.119, 22.96], [1.514, 10.368, 19.535], [8.09, 6.237, 17.181], [9.517, 1.289, 17.731], [3.121, 2.728, 15.994], [0.353, 2.343, 22.764], [10.11, 5.749, 13.858], [0.292, 6.213, 17.65], [7.866, 2.413, 17.238], [7.35, 7.702, 20.562], [9.106, 10.444, 24.773], [3.85, 2.343, 22.764], [6.156, 9.45, 16.918], [0.358, 4.87, 22.96], [2.107, 10.444, 24.774], [3.432, 0.129, 20.234], [5.604, 2.386, 24.719], [2.338, 3.377, 21.115], [2.282, 5.785, 18.529], [2.109, 5.193, 24.775], [3.857, 1.092, 24.348], [9.104, 2.386, 24.719], [3.857, 4.87, 22.96], [5.604, 7.636, 24.722], [9.107, 3.757, 23.248], [4.489, 8.868, 18.112], [7.357, 1.093, 24.346], [3.856, 10.119, 22.96], [5.902, 1.466, 20.932], [2.884, 6.568, 16.76], [5.606, 9.007, 23.249], [4.053, 2.052, 20.628], [7.352, 2.346, 22.763], [7.189, 8.813, 18.916], [8.689, 10.213, 18.748], [9.108, 5.195, 24.773], [9.054, 8.603, 21.188], [7.358, 4.872, 22.958], [4.24, 4.788, 18.408], [7.555, 2.186, 20.748], [5.143, 3.919, 20.939], [4.08, 6.366, 14.95], [2.122, 7.975, 18.817], [7.265, 2.885, 19.26], [8.457, 0.813, 20.477], [4.598, 10.126, 13.882], [1.095, 2.109, 17.196], [4.074, 2.108, 18.539], [5.906, 2.962, 16.613], [6.205, 7.304, 15.847], [9.03, 6.527, 19.753], [0.586, 1.982, 14.986], [8.79, 7.792, 15.108], [9.338, 5.693, 18.217], [7.725, 5.34, 14.728], [1.487, 3.91, 18.454], [4.474, 2.091, 16.872], [2.303, 3.308, 13.69], [0.953, 5.72, 20.235], [2.019, 0.086, 17.639], [3.818, 8.557, 15.254], [3.679, 6.444, 20.185], [4.926, 5.256, 19.858]]}, "structure_after_r2SCAN": {"cell_angstrom": [10.5, 10.5, 30.0], "elements": "Si O O Si Si O O O O Si O O O Si O Si O Si O O O O Si O Si Si Si Si O O Si O O O Si Si Si Si O O O O Si O O O Si O O O O O O O O Si O O O O O O O O O Si O Si O Si O Si O O O Hf O O Hf O Hf Hf Hf O O Hf Hf O Hf O O O Hf O Hf O O O O O Hf Hf O O Hf O Hf O O O O O O Hf Hf O O Hf O O O O O Hf O Hf O O O Hf O Hf O O O Hf Hf O O Hf O O O O V O Sm O O O Sm Sm O O O O O O V O O V Sm O O O O V", "tags": "011110101110101011011100011100110011010010000101001111111101111000100001212211212121211222211211112122212211112111122122121122222212211212112121111111111111111111111111", "positions_angstrom": [[6.169, 8.598, 8.606], [0.674, 10.214, 11.552], [9.616, 2.925, 10.177], [7.882, 6.711, 15.631], [9.785, 3.166, 11.802], [3.147, 6.063, 6.847], [0.86, 6.17, 11.495], [7.966, 6.501, 6.104], [5.392, 8.137, 9.964], [8.665, 5.524, 13.313], [6.751, 9.911, 14.778], [3.481, 0.656, 8.267], [5.029, 3.732, 10.928], [1.668, 5.991, 7.538], [8.051, 6.951, 12.883], [1.436, 3.488, 6.238], [0.757, 8.104, 13.165], [1.671, 9.116, 12.225], [7.749, 8.847, 8.798], [0.789, 3.534, 12.155], [5.064, 1.162, 10.297], [2.428, 8.18, 11.106], [9.06, 3.06, 6.584], [9.16, 4.525, 7.228], [2.323, 1.757, 8.455], [9.724, 9.919, 10.905], [4.565, 5.018, 11.783], [2.12, 6.662, 10.603], [2.502, 4.258, 5.225], [5.231, 5.897, 5.447], [8.643, 7.731, 9.53], [8.658, 4.303, 12.263], [0.892, 1.212, 8.976], [1.892, 6.64, 9.017], [6.212, 7.548, 11.238], [9.732, 1.474, 14.289], [6.396, 6.218, 6.591], [9.905, 9.101, 15.629], [6.425, 4.864, 7.528], [9.197, 1.808, 7.617], [5.582, 6.256, 11.96], [5.918, 7.503, 7.447], [6.14, 3.351, 6.951], [2.119, 2.193, 6.902], [5.834, 2.175, 8.021], [2.963, 2.661, 9.694], [3.899, 4.96, 5.875], [6.085, 8.703, 12.429], [10.445, 3.09, 5.644], [4.702, 3.563, 6.202], [2.241, 5.944, 13.852], [2.753, 9.859, 13.095], [0.921, 8.824, 15.975], [9.432, 1.836, 12.73], [3.314, 5.64, 10.971], [4.117, 2.376, 10.854], [3.665, 1.977, 12.361], [9.18, 0.447, 9.811], [7.493, 2.953, 6.069], [4.328, 4.599, 13.325], [7.584, 7.024, 10.521], [9.884, 8.432, 10.261], [9.637, 10.272, 14.47], [9.209, 6.753, 8.435], [0.376, 6.528, 6.617], [5.028, 0.92, 8.686], [8.545, 9.839, 11.986], [9.854, 1.72, 9.1], [5.696, 10.062, 8.185], [9.309, 6.097, 6.987], [1.32, 4.409, 7.598], [0.921, 6.473, 13.107], [7.602, 10.102, 22.792], [5.847, 8.649, 20.919], [2.348, 2.366, 24.558], [5.853, 3.738, 23.082], [8.84, 9.345, 16.794], [10.632, 9.288, 19.092], [4.104, 6.322, 24.185], [2.165, 8.876, 20.947], [2.352, 3.736, 23.084], [7.871, 8.873, 13.468], [9.352, 8.988, 23.085], [9.528, 4.006, 17.809], [5.855, 5.176, 24.608], [0.811, 3.65, 20.209], [0.535, 7.652, 20.42], [7.601, 7.576, 22.601], [0.604, 6.323, 24.185], [0.599, 7.575, 22.6], [9.352, 7.618, 24.558], [6.665, 6.07, 19.552], [4.11, 8.619, 19.953], [5.854, 10.426, 24.608], [2.801, 8.74, 16.738], [8.594, 2.162, 15.212], [7.148, 0.661, 17.588], [9.326, 3.467, 20.949], [2.349, 7.616, 24.56], [1.014, 1.742, 19.511], [2.351, 8.987, 23.086], [7.604, 6.323, 24.184], [4.097, 7.575, 22.602], [4.866, 0.615, 16.099], [0.602, 1.074, 24.182], [0.602, 10.101, 22.794], [1.721, 10.457, 19.424], [8.294, 6.338, 17.136], [9.668, 1.305, 17.596], [3.285, 2.854, 15.873], [0.598, 2.325, 22.598], [10.198, 5.7, 13.814], [0.524, 6.274, 17.507], [8.04, 2.433, 17.093], [7.581, 7.695, 20.389], [9.352, 10.426, 24.608], [4.096, 2.325, 22.599], [6.287, 9.538, 16.755], [0.604, 4.852, 22.795], [2.353, 10.425, 24.609], [3.657, 0.177, 20.098], [5.85, 2.368, 24.554], [2.597, 3.406, 20.964], [2.547, 5.858, 18.37], [2.355, 5.175, 24.61], [4.103, 1.074, 24.183], [9.349, 2.368, 24.554], [4.102, 4.851, 22.795], [5.85, 7.617, 24.556], [9.352, 3.739, 23.082], [4.675, 8.943, 17.994], [7.603, 1.074, 24.181], [4.102, 10.101, 22.795], [6.149, 1.525, 20.744], [3.119, 6.659, 16.599], [5.852, 8.989, 23.084], [4.287, 2.081, 20.478], [7.598, 2.327, 22.598], [7.405, 8.81, 18.762], [8.88, 10.213, 18.606], [9.353, 5.176, 24.608], [9.278, 8.616, 21.008], [7.603, 4.854, 22.792], [4.468, 4.83, 18.204], [7.806, 2.238, 20.58], [5.372, 3.956, 20.76], [4.321, 6.498, 14.728], [2.342, 8.001, 18.7], [7.514, 2.963, 19.099], [8.704, 0.866, 20.316], [4.71, 10.423, 13.646], [1.231, 2.196, 17.078], [4.228, 2.187, 18.405], [6.097, 3.053, 16.498], [6.463, 7.453, 15.723], [9.304, 6.489, 19.634], [0.69, 1.996, 14.815], [9.024, 7.8, 15.006], [9.586, 5.704, 18.069], [7.86, 5.332, 14.763], [1.706, 4.011, 18.351], [4.641, 2.218, 16.744], [2.336, 3.372, 13.621], [1.24, 5.786, 20.108], [2.225, 0.137, 17.542], [4.076, 8.745, 15.193], [3.967, 6.471, 20.008], [5.189, 5.274, 19.653]]}, "notes_on_the_results": {"known_limit": "Where our DFT code holds a lanthanide's 4f shell in the core, it uses pslibrary's PAW files with an added f projector. That projector was set by agreement with VASP, so a repeat in VASP isn't wholly independent. "}, "run_times": ["melt and quench of 2 cells with the learned potential PET-MAD, 64 runs (168 atoms): 2,203 to 5,305 s each on 4 vCPUs (AMD EPYC, Intel Xeon).", "r²SCAN relaxation in our DFT code, 128 runs (168 atoms): 153 to 782 s each on 16 vCPUs (AMD EPYC, Intel Xeon).", "HSE06 single point in our DFT code, 4 runs (168 atoms): 536 to 917 s each on 16 vCPUs (AMD EPYC)."]}